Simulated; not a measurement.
{"formula": "Na2AgMnBr6", "space_group": "P1", "property": "band gap", "method": {"name": "HSE06, without phonons or spin–orbit coupling", "program": "dft", "known_error": "In our tests HSE06 and r²SCAN disagreed on which magnets are half-metals, as on Co₂MnSi and Co₂FeSi, and we have no test of one spin's gap against measurement."}, "notes": ["HSE06 exaggerates a metal's splitting of the spins, and can make a half-metal of one that really has no such gap, or no moments.", "The calculation keeps the crystal's symmetry, so it could miss a gap that needs orbitals or charges to order, or atoms to pair.", "The remaining notes are on the crystal's structure and ground state.", "r²SCAN+U+rVV10 can choose the wrong magnetic order, or give one to a crystal that really has none."], "caution": "The crystal's structure or ground state is in some doubt; see the notes after the results.", "values": {"band_gap_eV": 0.0, "gap_of_one_spin_eV": 4.49, "sizes_of_the_largest_moments_within_atomic_spheres_μB": {"Mn": 4.34, "Ag": 0.19}}, "structure": {"cell": {"a": 7.046, "b": 7.146, "c": 7.374, "alpha": 61.98, "beta": 61.58, "gamma": 59.54}, "sites": [["Na", "1a", 0, 0, 0], ["Na", "1a", 0.4948, 0.4914, 0.5132], ["Ag", "1a", 0.1998, 0.1949, 0.4103], ["Mn", "1a", 0.6974, 0.6923, 0.9152], ["Br", "1a", 0.0523, 0.8129, 0.6846], ["Br", "1a", 0.3383, 0.5741, 0.1611], ["Br", "1a", 0.4457, 0.0558, 0.6757], ["Br", "1a", 0.5721, 0.9248, 0.1738], ["Br", "1a", 0.8237, 0.4405, 0.6768], ["Br", "1a", 0.9341, 0.3262, 0.1711]], "relaxed_in": "r²SCAN+U+rVV10 (U = 1.7 eV on Mn)", "starting_structure": "a calculated one from the Alexandria database"}, "ground_state": {"method": "r²SCAN+U+rVV10", "program": "dft", "energy_above_hull_meV_per_atom": 39, "band_gap_eV": 0.0, "magnetic_order": "ferromagnetic"}, "notes_on_the_results": {"notes": ["The valence and conduction bands overlap, by at least 0.66 eV.", "It is a half-metal in HSE06: the minority spin has a gap of 4.49 eV, with the Fermi level about 0.7 eV above the gap's lower edge.", "In r²SCAN+U+rVV10 it is a half-metal too.", "The remaining notes are on the crystal's structure and ground state.", "The crystal comes out as a metal with its U, which suits insulators: a U favours moments, and an order of charges or orbitals that would open a gap can be missed."]}, "run_times": {"this_property": ["HSE06 single point with band energies, 2 runs (10 atoms, 60 k-points, bands at 10 k-points, spin-polarised): 45 to 87 s each on 16 vCPUs.", "PBEsol+U single point, 2 runs (10 atoms, 12 k-points, spin-polarised): 12 s each on 4 vCPUs (Intel Xeon).", "PBEsol+U search for the lowest filling of the orbitals (10 atoms, 12 k-points, spin-polarised, light settings): 14 s on 4 vCPUs (Intel Xeon).", "Together these used 38 vCPU-minutes."]}}